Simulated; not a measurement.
{"formula": "Ba2CaAu3Sn4", "space_group": "P-4m2", "property": "relaxed structure and formation energy", "method": {"name": "r²SCAN", "program": "dft", "known_error": "On alloys and other crystals with few anions or none in our tests, it missed measured formation enthalpies by 0.05 eV per atom and volumes by 1.5% on average. Its competing phases and elements may have used any of our builds. Put on one zero, their energies agreed within 0.13 meV per atom in nine of ten, but about one magnetic run in fifty ended in another state."}, "notes": ["A learned potential took the relaxation's first steps, and DFT finished it. No distortion of lower symmetry was looked for, except any that an order of spins or orbitals brings, so the crystal may be unstable against one.", "The values with spin–orbit coupling rest on a further run, with no atom moved. All the others leave it out.", "The hull is built from a list of measured and predicted phases of these elements, in the same method. Most of those were relaxed by a learned potential and then loosely by DFT, which in a few left the potential's cell as it was.", "In our tests the cohesive energies of 22 transition metals missed by 0.4 eV per atom on average, and a compound carries its elements' errors in proportion.", "The states at the Fermi level are averaged over about 0.1 eV.", "A label such as Au1 counts that element's sites, in the structure's order.", "The formation energy is relative to bcc Ba, fcc Ca, fcc Au and grey Sn.", "Our list of phases has no other structure of this formula, so none was compared.", "r²SCAN puts grey tin, the reference for Sn, about 0.1 eV per atom too far below white tin, the metal (against the real difference in Mehl et al., arXiv:2010.07168). So a metal's formation energy can be about 0.1 eV too high for each Sn atom, as our fit to measured intermetallics also finds, with a wide scatter. That changes its energy above the hull only where elemental Sn is a competing phase."], "values": {"formation_energy_eV_per_atom": -0.646, "energy_above_hull_meV_per_atom": 107, "cohesive_energy_eV_per_atom": 3.59, "band_gap_eV": 0.0, "states_at_fermi_level_per_eV_per_atom": 0.43, "unenhanced_sommerfeld_coefficient_mJ_per_K2_per_mol_of_atoms": 1.0, "density_g_per_cm3": 8.13, "volume_Å3_per_atom": 28.19, "magnetic_order": "none", "formation_energy_with_spin_orbit_eV_per_atom": -0.654, "band_gap_with_spin_orbit_eV": 0.0, "states_at_fermi_level_with_spin_orbit_per_eV_per_atom": 0.44, "dimensions_of_bonding": 3, "is_polar": false, "nearest_neighbours_Å": {"Au–Sn": 2.74, "Ca–Sn": 3.05, "Ba–Sn": 3.65}, "neighbours": {"Ba": "8 Sn (4 at 3.65 and 4 at 3.76 Å), 6 Au (4 at 3.66 and 2 at 4.03 Å) and 2 Ca at 4.03 Å", "Ca": "4 Sn at 3.05 Å, 4 Au at 3.39 Å and 4 Ba at 4.03 Å", "Au1": "4 Sn at 3.05 Å, 4 Ca at 3.39 Å and 4 Ba at 4.03 Å", "Au2": "5 Sn (1 at 2.74 and 4 at 2.84 Å) and 4 Ba at 3.66 Å", "Sn1 and Sn2": "4 Au at 2.84 Å, 4 Sn at 3.39 Å and 4 Ba at 3.76 Å [distorted cuboctahedron]", "Sn3": "3 Au (1 at 2.74 and 2 at 3.05 Å), 2 Ca at 3.05 Å and 4 Ba at 3.65 Å"}, "lowest_mixture_of_other_formulas": [{"formula": "BaAuSn2", "space_group": "Cmcm", "share_of_atoms": 0.4, "formation_energy_eV_per_atom": -0.675, "structure_is_by_analogy": true}, {"formula": "BaAuSn", "space_group": "Imm2", "share_of_atoms": 0.3, "formation_energy_eV_per_atom": -0.807, "structure_is_from": "OQMD"}, {"formula": "CaAuSn", "space_group": "Pnma", "share_of_atoms": 0.3, "formation_energy_eV_per_atom": -0.802, "structure_is_from": "the Materials Project"}], "energy_above_that_mixture_meV_per_atom": 107}, "structure": {"cell": {"a": 4.789, "c": 12.293}, "sites": [["Ba", "2g", 0, 0.5, 0.264], ["Ca", "1a", 0, 0, 0], ["Au", "1b", 0.5, 0.5, 0], ["Au", "2g", 0, 0.5, 0.6236], ["Sn", "1c", 0.5, 0.5, 0.5], ["Sn", "1d", 0, 0, 0.5], ["Sn", "2g", 0, 0.5, 0.8464]], "relaxed_in": "r²SCAN", "before_relaxation": {"source": "a calculated one from the Alexandria database", "space_group": "P-4m2", "cell": {"a": 4.835, "c": 12.32}, "sites": [["Ba", "2g", 0, 0.5, 0.2625], ["Ca", "1a", 0, 0, 0], ["Au", "1b", 0.5, 0.5, 0], ["Au", "2g", 0, 0.5, 0.6239], ["Sn", "1c", 0.5, 0.5, 0.5], ["Sn", "1d", 0, 0, 0.5], ["Sn", "2g", 0, 0.5, 0.8475]]}}, "notes_on_the_results": {"notes": ["No lower state came from starting with parallel spins."]}, "run_times": {"relaxation_and_ground_state": ["The learned potential PET-MAD, first guess at the structure, which DFT may not use (10 atoms): 11 s on 4 vCPUs (Intel Xeon).", "r²SCAN single point, 5 runs (10 atoms): from 10 s (32 k-points, spin-polarised) to 49 s (324 k-points) on 4 vCPUs, summing to 2.6 min.", "r²SCAN relaxation (10 atoms, 128 k-points, 6 steps): 23 s on 4 vCPUs (AMD EPYC).", "r²SCAN single point with band energies (10 atoms, 192 k-points, bands at 102 k-points): 26 s on 16 vCPUs (Intel Xeon).", "r²SCAN single point with density of states (10 atoms, 72 k-points, 576-point k-mesh for the density of states): 51 s on 4 vCPUs (Intel Xeon).", "r²SCAN+SOC single point with density of states (10 atoms, 72 k-points, 576-point k-mesh for the density of states): 37 s on 16 vCPUs (AMD EPYC).", "Together these used 33 vCPU-minutes."]}}